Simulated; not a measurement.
{"formula": "BaSrCl4", "space_group": "R-3m", "property": "electric field gradients and quadrupole couplings", "method": {"name": "r²SCAN+rVV10", "program": "dft", "known_error": "In our tests on 74 crystals, 83 quadrupole couplings of various elements lay typically 10% from the measured ones, and within 25% four times in five, though small ones can be far off."}, "notes": ["The gradients are for atoms at rest. Vzz is the tensor's principal value of largest size. A coupling is the size of eQVzz/h, for the isotope's tabulated quadrupole moment Q (Stone, IAEA, INDC(NDS)-0833, 2021). A site's number counts its element's sites in the structure's order.", "The remaining notes are on the crystal's structure and ground state.", "The gap of a halide in r²SCAN+rVV10 is typically 25 to 35% too narrow, by our tests."], "values": {"sites": {"Ba": {"Vzz_1e21_V_per_m2": -0.32, "asymmetry": 0.0, "isotope": "137Ba", "quadrupole_coupling_size_MHz": 1.84, "highest_NQR_line_MHz": 0.918}, "Sr": {"Vzz_1e21_V_per_m2": -0.42, "asymmetry": 0.0, "isotope": "87Sr", "quadrupole_coupling_size_MHz": 3.08, "highest_NQR_line_MHz": 0.514}, "Cl1": {"Vzz_1e21_V_per_m2": -0.55, "asymmetry": 0.0, "Vzz_axis": "along c (towards a neighbouring Ba)", "isotope": "35Cl", "quadrupole_coupling_size_MHz": 1.09, "highest_NQR_line_MHz": 0.544}, "Cl2": {"Vzz_1e21_V_per_m2": 0.6, "asymmetry": 0.0, "Vzz_axis": "along c (towards a neighbouring Sr)", "isotope": "35Cl", "quadrupole_coupling_size_MHz": 1.19, "highest_NQR_line_MHz": 0.597}}}, "structure": {"cell": {"a": 5.043, "c": 24.612}, "sites": [["Ba", "3a", 0, 0, 0], ["Sr", "3b", 0, 0, 0.5], ["Cl", "6c", 0, 0, 0.1286], ["Cl", "6c", 0, 0, 0.3787]], "relaxed_in": "r²SCAN+rVV10", "starting_structure": "a calculated one from the Alexandria database"}, "ground_state": {"method": "r²SCAN+rVV10", "program": "dft", "energy_above_hull_meV_per_atom": 22, "magnetic_order": "none"}, "notes_on_the_results": {"notes": ["By Löwdin's projections, Cl1's p orbital along the axis of Vzz holds 1.84 electrons, and the two across it 1.84 each on average; Cl2's p orbital along the axis of Vzz holds 1.83 electrons, and the two across it 1.83 each on average. These counts move charge from anions to cations, so they compare only between sites with like neighbours, and to about 0.03 electron. In our tests an imbalance of under 0.2 electron followed the gradient poorly."]}, "run_times": {"this_property": ["r²SCAN+rVV10 single point with electric field gradients (6 atoms, 256 k-points): 15 s on 4 vCPUs (Intel Xeon).", "r²SCAN+rVV10 single point (6 atoms, 256 k-points): 15 s on 4 vCPUs (Intel Xeon).", "Together these used 2.0 vCPU-minutes."]}}